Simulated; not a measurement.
{"formula": "CON6", "space_group": "Pnma", "property": "relaxed structure and formation energy", "method": {"name": "r²SCAN+rVV10", "program": "dft", "known_error": "On crystals of molecules or chains in our tests, it missed measured formation enthalpies by 0.07 eV per atom and volumes by 3% on average. Its competing phases and elements may have used any of our builds. Put on one zero, their energies agreed within 0.13 meV per atom in nine of ten, but about one magnetic run in fifty ended in another state."}, "notes": ["The hull is built from a list of measured and predicted phases of these elements, in the same method. Most of those were relaxed by a learned potential and then loosely by DFT, which in a few left the potential's cell as it was.", "The cohesive energy is relative to free atoms, and not to free molecules.", "A label such as N1 counts that element's sites, in the structure's order.", "The formation energy is relative to graphite, O₂ molecules and N₂ molecules.", "Our list of phases has no other structure of this formula, so none was compared.", "In a crystal of molecules, the gap in r²SCAN+rVV10 was typically 35 to 45% narrower than by G₀W₀ in our tests."], "values": {"formation_energy_eV_per_atom": 0.313, "energy_above_hull_meV_per_atom": 607, "cohesive_energy_eV_per_atom": 4.6, "band_gap_eV": 3.99, "gap_is_direct": false, "least_direct_gap_eV": 4.03, "density_g_per_cm3": 1.82, "volume_Å3_per_atom": 12.8, "magnetic_order": "none", "dimensions_of_bonding": 0, "is_polar": false, "nearest_neighbours_Å": {"N–N": 1.12, "C–O": 1.21}, "neighbours": {"C": "1 O at 1.21 Å and 2 N at 1.40 and 1.41 Å", "O": "1 C at 1.21 Å", "N1 and N2": "2 N at 1.12 to 1.24 Å (172 to 173° apart)", "N3 and N5": "1 N at 1.12 Å", "N4 and N6": "1 N at 1.24 Å and 1 C at 1.40 to 1.41 Å (N–N–C 114 to 115°)"}, "lowest_mixture_of_other_formulas": [{"formula": "N2", "space_group": "P4_2/mnm", "share_of_atoms": 0.75, "formation_energy_eV_per_atom": -0.047, "structure_is_from": "the Materials Project"}, {"formula": "CO2", "space_group": "Pa-3", "share_of_atoms": 0.188, "formation_energy_eV_per_atom": -1.384, "structure_is_from": "the Materials Project"}, {"formula": "C", "share_of_atoms": 0.062}], "energy_above_that_mixture_meV_per_atom": 607}, "measured": ["Measured at 150 K: a = 5.431 Å, b = 5.797 Å and c = 13.800 Å (Inorganic Chemistry, 2010; COD 4316860). The relaxed volume is 5.7% smaller. In the measured cell, the relaxed fractional coordinates put every atom within 0.11 Å of its measured place.", "Measured: volume 13.58 Å³/atom (150 K, diffraction)."], "structure": {"cell": {"a": 5.364, "b": 5.525, "c": 13.82}, "sites": [["C", "4c", 0.2224, 0.25, 0.0061], ["O", "4c", 0.04, 0.25, 0.0577], ["N", "4c", 0.0136, 0.25, 0.8675], ["N", "4c", 0.0022, 0.25, 0.3752], ["N", "4c", 0.0575, 0.25, 0.2969], ["N", "4c", 0.2243, 0.25, 0.9044], ["N", "4c", 0.3342, 0.25, 0.6742], ["N", "4c", 0.4716, 0.25, 0.0359]], "relaxed_in": "r²SCAN+rVV10", "before_relaxation": {"source": "a measured one from the Crystallography Open Database", "space_group": "Pnma", "cell": {"a": 5.431, "b": 5.797, "c": 13.8}, "sites": [["C", "4c", 0.2326, 0.25, 0.0038], ["O", "4c", 0.0585, 0.25, 0.0574], ["N", "4c", 0.0093, 0.25, 0.8693], ["N", "4c", 0.0125, 0.25, 0.3792], ["N", "4c", 0.0637, 0.25, 0.3012], ["N", "4c", 0.2289, 0.25, 0.9019], ["N", "4c", 0.3296, 0.25, 0.6692], ["N", "4c", 0.484, 0.25, 0.0298]]}}, "notes_on_the_results": {"notes": ["DFT reaches this structure both by itself and after a learned potential has taken the relaxation's first steps. No distortion of lower symmetry was looked for, except any that an order of spins or orbitals brings, so the crystal may be unstable against one.", "Its volume ends 6% smaller than in the measured structure from which it began. The calculation leaves out thermal and zero-point expansion.", "The strongest bonds, judged by their lengths, form separate CON₆ groups, and the shortest contact between those is N–N at 2.95 Å.", "The relaxed crystal is itself among the listed phases, and the Materials Project or the COD lists a sample in its space group.", "No moments survive from a start with parallel spins.", "The band gap is indirect, from the zone-boundary point k = (0, 0.5, 0.5) to a point near k = (0.25, 0, 0). The least direct gap lies at Γ. Here k is in the reciprocal axes of the conventional cell."]}, "run_times": {"relaxation_and_ground_state": ["The learned potential PET-MAD, first guess at the structure, which DFT may not use (32 atoms): 17 s on 4 vCPUs (Intel Xeon).", "r²SCAN+rVV10 single point, 2 runs (32 atoms, spin-polarised): 16 s (24 k-points) and 18 s (18 k-points) on 4 vCPUs (Intel Xeon 6975P-C).", "r²SCAN+rVV10 relaxation, 3 runs (32 atoms): from 23 s (18 k-points, 9 steps) to 34 s (18 k-points, 10 steps) on 4 vCPUs (Intel Xeon 6975P-C), summing to 88 s.", "r²SCAN+rVV10 single point with band energies (32 atoms, 24 k-points, bands at 40 k-points): 7 s on 16 vCPUs (AMD EPYC).", "r²SCAN+rVV10 single point with band energies (32 atoms, 24 k-points, bands at 17 k-points): 15 s on 4 vCPUs (Intel Xeon 6975P-C).", "Together these used 12 vCPU-minutes."]}}